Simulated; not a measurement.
{"formula": "Ba(BrO3)2·H2O", "space_group": "C2/c", "property": "spin–orbit splittings at the band edges", "method": {"name": "r²SCAN with spin–orbit coupling", "program": "dft", "known_error": "In our tests on 11 semiconductors with no atom heavier than tellurium, r²SCAN's split-off energies were typically 5% under the measured ones (in Carrier and Wei, arXiv:cond-mat/0403409), while its gaps are usually too narrow, and its spin splittings have had only one test against measurement (Sakano et al., arXiv:1205.3005)."}, "notes": ["The bands, and so the gap, were made self-consistent with spin–orbit coupling, with no atom moved.", "The crystal has an inversion, which with time reversal keeps every level twofold, so no band's spins are split.", "Coordinates of k are in the reciprocal axes of the conventional cell.", "The remaining notes are on the crystal's structure and ground state.", "The gap in r²SCAN is typically 20 to 30% too narrow, by our tests."], "values": {"r²SCAN_gap_without_the_coupling_eV": 4.82, "r²SCAN_gap_with_the_coupling_eV": 4.81, "valence_top_at": "near k = (1, 0.08, 0)", "conduction_bottom_at": "zone-boundary point k = (0.5, 0.5, 0)", "valence_spin_splitting_meV": 0, "valence_spin_splitting_coefficient_α_eV_Å": 0, "conduction_spin_splitting_meV": 0, "conduction_spin_splitting_coefficient_α_eV_Å": 0}, "structure": {"cell": {"a": 12.872, "b": 7.937, "c": 9.061, "beta": 131.64}, "sites": [["Ba", "4e", 0, 0.1404, 0.25], ["H", "8f", 0.0373, 0.2703, 0.8631], ["Br", "8f", 0.1909, 0.4716, 0.6916], ["O", "4e", 0, 0.8003, 0.25], ["O", "8f", 0.1011, 0.3485, 0.105], ["O", "8f", 0.1459, 0.0313, 0.6319], ["O", "8f", 0.189, 0.408, 0.5148]], "relaxed_in": "r²SCAN", "starting_structure": "a measured one from the Crystallography Open Database"}, "ground_state": {"method": "r²SCAN", "program": "dft", "energy_above_hull_meV_per_atom": 98, "magnetic_order": "none"}, "notes_on_the_results": {"notes": ["Without the coupling, neither edge is a threefold level that lies clear of the other bands, so no split-off energy is given."]}, "run_times": {"this_property": ["r²SCAN+SOC single point with band energies (24 atoms, 3×3×3 k-mesh, with a search for the band edges over many further k-points): 26 s on 16 vCPUs (AMD EPYC)."]}}